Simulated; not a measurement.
{"formula": "La2O3", "space_group": "P-3m1", "property": "Seebeck coefficient against doping and temperature", "of": {"carriers": "electrons"}, "method": {"name": "Boltzmann equation at a constant relaxation time, on HSE06's bands with spin–orbit coupling, as our own script fitted them to its levels and r²SCAN's", "program": "The DFT code and BoltzTraP2 26.3.1", "known_error": "In our only tests with gaps over 1 eV in r²SCAN, on three oxides and TiCoSb, whose gaps reach 2.2 eV, it fell short of all 14 measured coefficients, typically by a third."}, "notes": ["BoltzTraP2 interpolated the bands from 260 k-points that symmetry leaves distinct, and misses further points near the edges by about 1 meV.", "Each mass is that of one parabolic band with as many electrons and the same conductivity or Seebeck coefficient.", "The values without an axis are for grains of all orientations side by side.", "While one sign of carrier conducts, the coefficient depends on how the relaxation time changes with energy, and not on its length. The second set of values has scattering in proportion to the density of states, which in doped crystals missed measurements by more, nearly always falling short, and sometimes had the wrong sign.", "Doping only moves the Fermi level in the static crystal's bands, which is crude at 10²¹ per cm³. Phonon drag and polarons are left out, and whether the crystal can be so doped or so heated isn't calculated.", "The remaining notes are on the crystal's structure and ground state.", "The gap in r²SCAN is typically 20 to 30% too narrow, by our tests."], "caution": "Some of these results are doubtful; see the notes after them.", "values": {"net_doping_per_cm3": [1e+18, 1e+19, 1e+20, 1e+21], "seebeck_coefficient_microvolt_per_K": {"300 K": [-597, -401, -223, -106], "600 K": [-731, -533, -339, -164], "900 K": [-785, -586, -389, -199]}, "seebeck_coefficient_with_scattering_by_density_of_states_microvolt_per_K": {"300 K": [-503, -307, -125, -53], "600 K": [-630, -433, -243, -110], "900 K": [-712, -514, -320, -157]}, "seebeck_coefficient_by_axis_microvolt_per_K": {"a": {"300 K": [-578, -382, -202, -84], "600 K": [-700, -502, -308, -138], "900 K": [-757, -558, -362, -175]}, "c": {"300 K": [-624, -428, -252, -124], "600 K": [-759, -561, -366, -181], "900 K": [-805, -606, -409, -214]}}, "conductivity_over_relaxation_time_1e18_per_ohm_m_s": {"300 K": [0.023, 0.23, 2.2, 18], "600 K": [0.019, 0.19, 1.9, 17], "900 K": [0.017, 0.17, 1.7, 16]}, "conductivity_over_relaxation_time_by_axis_1e18_per_ohm_m_s": {"a": {"300 K": [0.02, 0.2, 1.9, 12], "600 K": [0.014, 0.14, 1.3, 11], "900 K": [0.011, 0.11, 1.1, 9.2]}, "c": {"300 K": [0.028, 0.28, 2.8, 31], "600 K": [0.03, 0.3, 3.0, 31], "900 K": [0.03, 0.3, 3.0, 30]}}, "fermi_level_above_the_conduction_band_bottom_eV": {"300 K": [-0.11, -0.05, 0.02, 0.12], "600 K": [-0.29, -0.17, -0.05, 0.1], "900 K": [-0.5, -0.32, -0.14, 0.06]}, "conductivity_mass_in_electron_masses": {"300 K": [1.2, 1.2, 1.3, 1.5], "600 K": [1.5, 1.5, 1.5, 1.6], "900 K": [1.6, 1.6, 1.6, 1.7]}, "seebeck_mass_in_electron_masses": {"300 K": [2.2, 2.3, 2.5, 3.9], "600 K": [3.1, 3.2, 3.2, 3.5], "900 K": [3.2, 3.2, 3.2, 3.2]}, "highest_power_factor_over_relaxation_time_1e10_W_per_m_K2_s": {"300 K": 21, "600 K": 46, "900 K": 65}, "doping_at_that_power_factor_per_cm3": {"300 K": 9e+20, "600 K": 1e+21, "900 K": 1e+21}, "seebeck_coefficient_at_that_power_factor_microvolt_per_K": {"300 K": -110, "600 K": -164, "900 K": -199}, "gap_of_these_bands_eV": 5.27}, "structure": {"cell": {"a": 3.935, "c": 6.126}, "sites": [["La", "2d", "1/3", "2/3", 0.2461], ["O", "1a", 0, 0, 0], ["O", "2d", "1/3", "2/3", 0.6461]], "relaxed_in": "r²SCAN", "starting_structure": "a calculated one from the Materials Project"}, "ground_state": {"method": "r²SCAN", "program": "dft", "energy_above_hull_meV_per_atom": 0, "magnetic_order": "none"}, "notes_on_the_results": {"notes": ["The bands are r²SCAN's, corrected by a fit to HSE06's own levels at 60 k-points. Near the edges the fit misses a point that is left out of it by about 7 meV, on average.", "The bands have a gap of 5.27 eV, against a gap of 4.21 eV in r²SCAN with spin–orbit coupling. HSE06 places f bands only roughly, so these results would be unreliable if the narrow f bands of La lay near a band edge, which this calculation doesn't tell.", "Within 0.3 eV of their bottom, the conduction bands have minima at K (2 valleys) and at M (3 valleys, 0.09 eV higher). Valleys with a barrier of under 15 meV between them count as one.", "The highest power factor is sought among the dopings of 10¹⁷ to 10²¹ per cm³ that give the coefficient the carriers' own sign, and leave the Fermi level within 0.5 eV of the gap. At 600 and 900 K it is still rising at one of those limits."]}, "run_times": {"this_property": ["r²SCAN+SOC single point with band energies, 4 runs (5 atoms, 144 k-points): from 11 s (bands at 6 k-points) to 26 s (bands at 54 k-points) on 4 vCPUs (AMD EPYC), summing to 68 s.", "r²SCAN+SOC single point with band energies (5 atoms, 144 k-points, bands at 219 k-points): 24 s on 16 vCPUs (AMD EPYC).", "Gaussian-process model of a hybrid's correction to the bands, 3 runs: 1 to 2 s each on 4 vCPUs (AMD EPYC), summing to 5 s.", "HSE06+SOC single point with band energies, 2 runs (5 atoms, 75 k-points, light settings): 5.0 min (bands at 20 k-points) and 10 min (bands at 28 k-points) on 16 vCPUs.", "BoltzTraP2, band interpolation and Boltzmann transport (5 atoms, 8 bands, 260 irreducible k-points): 7 s on 4 vCPUs (AMD EPYC).", "BoltzTraP2, band interpolation and search for valleys (5 atoms, 8 bands, 260 irreducible k-points): 3 s on 4 vCPUs (AMD EPYC).", "Together these used 4.2 vCPU-hours."]}}